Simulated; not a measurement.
{"formula": "LaZn9Ga3", "space_group": "C2/m", "property": "plasma frequency and Fermi velocity", "method": {"name": "r²SCAN", "program": "The DFT code and BoltzTraP2 26.3.1", "known_error": "In our tests on 28 metals, its plasma frequencies missed the measured ones by 13% in the median and were mostly too high, most of all in the magnets Fe and FeSn, at 1.7 and 2.6 times the measured."}, "notes": ["BoltzTraP2 interpolated the bands from 5905 irreducible k-points. The sums over the Fermi surface are at 300 K, without spin–orbit coupling. The plasma frequency is Drude's, unscreened. All electrons are taken to have one mean free path λ, which isn't calculated. Correlations that make electrons heavier are left out."], "structure": {"cell": {"a": 5.5, "b": 12.439, "c": 6.763, "beta": 112.05}, "sites": [["La", "2a", 0, 0, 0], ["Zn", "2d", 0, 0.5, 0.5], ["Zn", "8j", 0.1102, 0.3902, 0.2222], ["Zn", "8j", 0.2138, 0.1786, 0.3634], ["Ga", "2c", 0, 0, 0.5], ["Ga", "4e", 0.25, 0.25, 0]], "relaxed_in": "r²SCAN", "starting_structure": "a calculated one from the Alexandria database"}, "values": {"plasma_frequency_eV": 5.29, "rms_fermi_velocity_1e5_m_per_s": 8.7, "resistivity_times_mean_free_path_1e-16_ohm_m2": 16.5, "lowest_plasma_frequency_eV": 4.49, "highest_plasma_frequency_eV": 6.38, "resistivity_times_mean_free_path_along_best_axis_1e-16_ohm_m2": 12.2, "resistivity_times_mean_free_path_along_worst_axis_1e-16_ohm_m2": 21.1}, "ground_state": {"method": "r²SCAN", "program": "dft", "energy_above_hull_meV_per_atom": 85, "magnetic_order": "none"}, "notes_on_the_results": {"notes": ["The plasma frequency is 6.38 eV at 8° from a, 4.80 at 8° from the normal to the ab plane and 4.49 along b, with a root mean square of 5.29. On their own k-mesh, these sums have 0.23 states per eV and atom at the Fermi level.", "The resistivity times λ is 12.2 × 10⁻¹⁶ Ω m² at 6° from a, 19.0 at 6° from the normal to the ab plane and 21.1 along b, with a harmonic mean of 16.5."]}, "run_times": {"this_property": ["r²SCAN single point with band energies, 11 runs (13 atoms, 240 k-points): from 15 s (bands at 125 k-points) to 63 s (bands at 2,050 k-points) on 16 vCPUs, summing to 6.4 min.", "BoltzTraP2, band interpolation and Boltzmann transport, 4 runs (13 atoms, 7 bands): from 11 s (125 irreducible k-points) to 24 s (2,050 irreducible k-points) on 4 vCPUs (AMD EPYC), summing to 57 s.", "BoltzTraP2, band interpolation and Boltzmann transport (13 atoms, 7 bands, 5,905 irreducible k-points): 2.1 min on 32 vCPUs (AMD EPYC).", "Together these used 2.9 vCPU-hours."]}}